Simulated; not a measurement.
{"material": "amorphous Ge₄₉Sb₁₄Se₃₇", "family": "selector and phase-change alloys", "design": {"base": "Ge", "second": "Sb", "second_percent": 14, "third": "Se", "third_percent": 37, "fourth": null, "fourth_percent": 0}, "nominal_atomic_percent": {"Ge": 49.0, "Sb": 14.0, "Se": 37.0}, "method": "One cell of this glass, which learned potentials quenched from the melt and DFT then relaxed. One cell's values scatter about the glass's. The melts were cooled under a load, which was chosen to bring six trial glasses near their measured densities. So fast a quench leaves more disorder than a real glass has, and the composition may really crystallise or unmix. VASP then calculated the cells in r²SCAN+rVV10 at one k-point, without spin. A cell counts as relaxed if no force is over 0.15 eV/Å. A learned potential proposes how the ions follow a strain or a field, and directions in which it slides are pinned. That can leave one cell's modulus a fifth too high. The moduli are Voigt's averages, an upper bound. Neighbours are counted within 0.4 Å of the sum of their covalent radii but not across four-membered rings, and their means are over the atoms. The mean bond length averages each kind of bond's median. The formation energy is from the elements' crystals and molecules, whose runs had their own cutoff and k-meshes, with no correction. The electrons' responses are plain r²SCAN's. The spectrum is of independent electrons on a finer mesh, with the empty bands raised by HSE06's shift. Tauc's line is fitted where α is 100,000 to 400,000 per cm. The index is at 1550 nm, from that spectrum alone. The index leaves out the defects' absorption, below the Tauc gap or under 0.25 eV in r²SCAN. A nearly gapless cell's index can be a fifth from the others'.", "check_against_measurements": {"summary": "Against measurements on chalcogenide films and glasses, this method's mean error, and its root-mean-square error in a change, were: density 3% low and 4% (32 cases, and 1 with no value); Young's modulus 14% low and 20% (32 cases); index 7% high and 11% (18 cases); dielectric constant κ 4% high and 24% (8 cases, and 2 with no value); Tauc gap 22% low and 29% (27 cases). Over amorphous materials of all sorts, they were 1% high and 2% for 50 bond lengths, and 1% high and 13% for 53 coordination numbers. Between like materials the Tauc gap did no better than predicting no change. There were too few cases to judge dielectric constant κ. No formation energy or thermal conductivity was compared.", "properties": {"density": {"bar": "met", "least_change_taken_as_resolved": "10%"}, "Young's modulus": {"bar": "missed, with an error in a change of 20%, against a bar of 13% and 44% for predicting no change", "least_change_taken_as_resolved": "22%"}, "refractive index": {"bar": "missed, with an error in a change of 11%, against a bar of 3.5% and 22% for predicting no change", "least_change_taken_as_resolved": "13%"}, "mean bond length": {"bar": "missed, with an error in a change of 2.7% among films, against a bar of 2% and 22% for predicting no change", "least_change_taken_as_resolved": "4%"}, "mean coordination number": {"bar": "missed, with an error in a change of 13% (15% among films), against a bar of 10% and 69% for predicting no change", "least_change_taken_as_resolved": "17%"}}, "failed": {"Tauc gap, between like materials": "an error in a change of 29%, against a bar of 9% and 24% for predicting no change"}}, "atoms_in_the_cell": {"Ge": 49, "Sb": 14, "Se": 37}, "density_g_per_cm3": 5.142, "youngs_modulus_gpa": 41.262, "mean_coordination": 3.12, "mean_bond_length_angstrom": 2.531, "formation_energy_ev_per_atom": -0.046, "refractive_index": 4.291, "tauc_gap_ev": 0.343, "bulk_modulus_gpa": 29.376, "shear_modulus_gpa": 16.297, "hse06_gap_between_levels_at_gamma_ev": 0.801, "failures": ["It gave no response to a field. Its ε∞ was very uneven or far too large, as a level in the gap can make it, and is left out."], "structure_from_the_learned_potential": {"cubic_cell_side_angstrom": 13.868, "positions_angstrom": {"Ge": [[1.413, 8.721, 3.793], [8.736, 13.67, 9.616], [7.025, 13.586, 3.439], [8.367, 9.797, 10.28], [3.07, 1.032, 11.787], [4.378, 0.442, 0.896], [1.932, 3.79, 12.765], [13.515, 4.619, 9.784], [4.521, 8.177, 8.905], [8.516, 8.796, 3.39], [0.772, 0.93, 4.399], [3.836, 10.8, 6.337], [10.353, 12.661, 7.965], [11.182, 1.173, 12.872], [5.883, 4.847, 7.852], [0.483, 2.867, 2.879], [10.718, 10.815, 13.49], [8.942, 7.071, 0.343], [12.755, 5.842, 11.807], [2.149, 7.82, 12.138], [10.505, 2.955, 9.771], [10.735, 3.265, 0.377], [11.849, 2.801, 2.555], [3.73, 11.746, 4.027], [11.646, 5.711, 4.746], [6.743, 8.112, 13.739], [8.704, 0.23, 1.704], [8.992, 0.27, 12.07], [0.471, 12.316, 7.509], [12.142, 1.229, 10.606], [9.443, 10.951, 4.744], [8.463, 6.896, 6.976], [5.781, 0.506, 7.575], [11.134, 12.824, 4.441], [11.018, 0.452, 2.5], [10.56, 5.413, 13.0], [5.636, 5.823, 2.347], [2.597, 2.709, 8.135], [1.939, 5.15, 8.85], [4.076, 11.369, 11.499], [2.649, 7.778, 1.738], [2.445, 3.73, 1.524], [6.505, 9.493, 1.97], [1.558, 11.073, 3.141], [2.864, 7.086, 7.443], [0.7, 3.926, 5.12], [12.464, 12.952, 9.235], [1.997, 9.064, 6.218], [11.849, 9.421, 9.979]], "Sb": [[6.08, 9.971, 7.611], [4.957, 2.842, 1.941], [13.746, 12.378, 4.815], [4.507, 5.822, 5.744], [8.257, 12.216, 13.699], [7.219, 2.284, 12.223], [5.39, 12.047, 2.007], [12.741, 8.837, 3.105], [8.136, 2.766, 1.045], [3.346, 0.317, 4.876], [3.158, 13.181, 7.625], [6.042, 6.338, 10.132], [1.01, 11.448, 0.487], [5.752, 1.84, 4.508]], "Se": [[3.03, 3.576, 5.786], [10.623, 0.43, 6.24], [3.332, 10.463, 13.787], [2.475, 5.648, 2.981], [12.202, 6.335, 2.562], [0.267, 5.351, 13.651], [8.67, 1.988, 8.607], [2.089, 0.515, 0.266], [3.044, 5.599, 10.987], [13.66, 7.882, 10.93], [11.638, 4.437, 8.319], [10.099, 10.469, 7.044], [13.494, 9.118, 0.636], [0.32, 2.408, 10.506], [12.268, 13.575, 0.59], [4.814, 8.223, 3.093], [13.811, 2.011, 6.378], [12.586, 11.495, 11.118], [10.132, 8.938, 11.842], [9.16, 4.362, 11.302], [6.445, 12.983, 9.463], [7.505, 12.27, 5.368], [5.27, 6.251, 13.789], [8.492, 7.355, 9.334], [6.423, 9.371, 11.762], [10.534, 7.486, 5.939], [13.681, 5.908, 6.041], [10.019, 8.985, 1.38], [8.065, 4.592, 6.815], [8.212, 6.14, 2.473], [2.234, 12.855, 10.72], [5.082, 2.72, 8.782], [6.664, 8.047, 5.892], [5.375, 0.142, 12.605], [10.653, 3.588, 4.51], [0.169, 9.915, 7.545], [2.912, 9.374, 10.241]]}}, "structure_relaxed_by_dft": {"cubic_cell_side_angstrom": 13.827, "positions_angstrom": {"Ge": [[1.454, 8.767, 3.691], [8.614, 13.553, 9.584], [6.998, 13.483, 3.431], [8.37, 9.817, 10.232], [3.189, 1.073, 11.614], [4.342, 0.413, 0.892], [1.982, 3.705, 12.766], [13.428, 4.656, 9.755], [4.518, 8.228, 8.837], [8.584, 8.658, 3.511], [0.774, 0.911, 4.433], [3.619, 10.926, 6.484], [10.322, 12.607, 8.039], [11.125, 1.112, 12.819], [5.867, 4.873, 7.817], [0.478, 2.813, 2.857], [10.705, 10.731, 13.374], [8.962, 7.062, 0.316], [12.734, 5.787, 11.86], [2.276, 7.757, 12.028], [10.437, 2.869, 9.743], [10.677, 3.201, 0.378], [11.809, 2.735, 2.521], [3.747, 11.691, 4.086], [11.595, 5.694, 4.723], [6.78, 8.139, 13.685], [8.716, 0.154, 1.749], [8.916, 0.223, 12.028], [0.664, 11.767, 7.753], [12.136, 1.166, 10.554], [9.428, 10.939, 4.729], [8.407, 6.891, 6.889], [5.784, 0.646, 7.461], [11.201, 12.761, 4.552], [11.014, 0.384, 2.553], [10.492, 5.336, 12.954], [5.631, 5.791, 2.206], [2.522, 2.747, 7.996], [1.869, 5.188, 8.716], [3.991, 11.311, 11.389], [2.575, 7.723, 1.617], [2.428, 3.685, 1.555], [6.58, 9.379, 2.077], [1.557, 11.154, 3.141], [2.9, 7.107, 7.344], [0.739, 3.965, 5.043], [12.513, 12.842, 9.161], [1.895, 9.022, 6.16], [11.918, 9.255, 9.894]], "Sb": [[5.996, 10.087, 7.557], [4.983, 2.844, 1.912], [13.81, 12.294, 5.007], [4.555, 5.839, 5.672], [8.191, 12.13, 13.704], [7.148, 2.253, 12.212], [5.391, 11.871, 1.989], [12.684, 8.906, 3.233], [8.101, 2.699, 1.09], [3.423, 0.408, 4.756], [3.151, 13.6, 7.537], [6.007, 6.378, 10.08], [1.023, 11.49, 0.475], [5.906, 1.889, 4.46]], "Se": [[3.075, 3.606, 5.69], [10.654, 0.454, 6.335], [3.298, 10.41, 13.687], [2.355, 5.641, 2.951], [12.155, 6.403, 2.565], [0.278, 5.196, 13.693], [8.536, 1.96, 8.64], [2.098, 0.669, 0.115], [3.071, 5.552, 10.819], [13.529, 8.0, 11.442], [11.559, 4.385, 8.302], [10.036, 10.439, 7.058], [13.305, 9.312, 0.729], [0.327, 2.448, 10.517], [12.209, 13.448, 0.597], [4.761, 8.116, 3.03], [0.011, 2.074, 6.391], [12.63, 11.331, 11.064], [10.044, 8.826, 11.772], [9.082, 4.316, 11.248], [6.314, 12.935, 9.349], [7.554, 12.33, 5.435], [5.271, 6.288, 13.646], [8.43, 7.369, 9.24], [6.418, 9.469, 11.758], [10.579, 7.416, 6.075], [13.635, 5.901, 6.021], [9.997, 8.968, 1.395], [8.044, 4.574, 6.758], [8.158, 6.001, 2.405], [2.206, 12.887, 10.61], [5.014, 2.802, 8.741], [6.644, 8.106, 5.809], [5.385, 0.063, 12.572], [10.643, 3.544, 4.485], [13.59, 9.45, 7.23], [2.776, 9.36, 10.085]]}}, "run_times": ["melt and quench on a learned NEP in LAMMPS, and an anneal on PET-MAD-S 1.6, 6 runs (100 atoms): 1,129 to 1,670 s each on 4 vCPUs (AMD EPYC).", "r²SCAN+rVV10 relaxation in VASP, 6 runs (100 atoms): 551 to 2,717 s each on 16 vCPUs (AMD EPYC, Intel Xeon).", "r²SCAN response to a field in VASP, with no result: 4,942 s on 16 vCPUs (AMD EPYC).", "r²SCAN+rVV10 elastic constants in VASP, 6 runs (100 atoms): 595 to 1,759 s each on 16 vCPUs (AMD EPYC, Intel Xeon).", "HSE06 levels in VASP, 4 runs (100 atoms): 100 to 194 s each on 16 vCPUs (AMD EPYC, Intel Xeon).", "r²SCAN optical spectrum in VASP, 4 runs (100 atoms): 508 to 972 s each on 16 vCPUs (AMD EPYC).", "r²SCAN response to a field in VASP, 3 runs (100 atoms): 2,919 to 6,826 s each on 16 vCPUs (AMD EPYC).", "r²SCAN+rVV10 force constants in VASP, 2 runs (100 atoms): 541 to 619 s each on 16 vCPUs (AMD EPYC)."]}